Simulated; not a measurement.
{"formula": "CsLiTlI3", "space_group": "Cmcm", "property": "relaxed structure and formation energy", "method": {"name": "r²SCAN+rVV10", "program": "our DFT code"}, "notes": ["A learned potential took the relaxation's first steps, and DFT finished it. No distortion of lower symmetry was looked for, except any that an order of spins or orbitals brings, so the crystal may be unstable against one.", "The values with spin–orbit coupling rest on a further run, with no atom moved. All the others leave it out. In our tests on six compounds, our DFT code and VASP differed by 0.01 eV per atom on average in the coupling's effect on the formation energy.", "The hull is built from a list of measured and predicted phases of these elements, in the same method. Most of those were relaxed by a learned potential and then loosely by DFT, which in a few left the potential's cell as it was.", "Without spin–orbit coupling, which lowers free atoms of Tl, Pb, Bi and Po, the cohesive energy is too high.", "A label such as I1 counts that element's sites, in the structure's order.", "The formation energy is relative to bcc Cs, bcc Li, hcp Tl and solid I₂.", "Our list of phases has no other structure of this formula, so none was compared.", "Without spin–orbit coupling, the gap in r²SCAN+rVV10 of a halide of Tl or Pb is typically about 10% too narrow.", "With spin–orbit coupling a gap in r²SCAN+rVV10 is usually too narrow, so it needn't be nearer the real one than the gap without."], "values": {"formation_energy_eV_per_atom": -1.271, "energy_above_hull_meV_per_atom": 27, "cohesive_energy_eV_per_atom": 2.79, "band_gap_eV": 3.26, "gap_is_direct": false, "least_direct_gap_eV": 3.35, "density_g_per_cm3": 4.73, "volume_Å3_per_atom": 42.37, "magnetic_order": "none", "formation_energy_with_spin_orbit_eV_per_atom": -1.234, "band_gap_with_spin_orbit_eV": 2.9, "least_direct_gap_with_spin_orbit_eV": 2.96, "dimensions_of_bonding": 3, "is_polar": false, "nearest_neighbours_Å": {"Li–I": 2.76, "Tl–I": 3.36, "Cs–I": 3.84}, "neighbours": {"Cs": "8 I (2 at 3.84, 4 at 3.85 and 2 at 4.51 Å) and 2 Li at 4.26 Å [1 more I at 5.09 Å]", "Li": "4 I (2 at 2.76 and 2 at 2.89 Å) [LiI₄ tetrahedron]", "Tl": "6 I (2 at 3.36 and 4 at 3.47 Å) [TlI₆ octahedron, angles 84 to 96°]", "I1": "2 Li at 2.89 Å (113° apart), 2 Tl at 3.36 Å and 2 Cs at 3.84 Å", "I2": "1 Li at 2.76 Å, 2 Tl at 3.47 Å and 3 Cs (2 at 3.85 and 1 at 4.51 Å)"}, "lowest_mixture_of_other_formulas": [{"formula": "Cs3Li2I5", "space_group": "C2/m", "share_of_atoms": 0.556, "formation_energy_eV_per_atom": -1.628, "structure_is_from": "the Materials Project"}, {"formula": "TlI", "space_group": "Cmcm", "share_of_atoms": 0.333, "formation_energy_eV_per_atom": -0.724, "structure_is_from": "the Materials Project"}, {"formula": "LiI", "space_group": "Fm-3m", "share_of_atoms": 0.111, "formation_energy_eV_per_atom": -1.365, "structure_is_from": "the Materials Project"}], "energy_above_that_mixture_meV_per_atom": 27}, "structure": {"cell": {"a": 4.832, "b": 16.163, "c": 13.021}, "sites": [["Cs", "4c", 0, 0.2627, 0.25], ["Li", "4c", 0, 0.5459, 0.25], ["Tl", "4a", 0, 0, 0], ["I", "4c", 0, 0.9476, 0.25], ["I", "8f", 0, 0.358, 0.5752]], "relaxed_in": "r²SCAN+rVV10", "before_relaxation": {"source": "a calculated one from the Alexandria database", "space_group": "Cmcm", "cell": {"a": 4.936, "b": 16.691, "c": 13.505}, "sites": [["Cs", "4c", 0, 0.2575, 0.25], ["Li", "4c", 0, 0.5392, 0.25], ["Tl", "4a", 0, 0, 0], ["I", "4c", 0, 0.9448, 0.25], ["I", "8f", 0, 0.365, 0.5837]]}}, "notes_on_the_results": {"notes": ["Through its 4 I, Li shares edges with 4 Tl, and corners with 2 Li (Li–I–Li 113°). Through its 6 I, Tl shares edges with 4 Li and 2 Tl, and corners with 2 Tl (Tl–I–Tl 151°). That count leaves out Cs.", "No moments survive from a start with parallel spins.", "The band gap is indirect, from a point near k = (0.21, 0, 0) to the zone-boundary point k = (0, 1, 0). The least direct gap lies at the zone-boundary point k = (0, 1, 0). Here k is in the reciprocal axes of the conventional cell."], "on_the_method": {"known_error": "On compounds with a large volume per atom in our tests, it missed measured formation enthalpies by 0.06 eV per atom and volumes by 1.7% on average. Its competing phases and elements may have used any of our builds. Put on one zero, their energies agreed within 0.13 meV per atom in nine of ten, but about one magnetic run in fifty ended in another state."}}, "run_times": {"relaxation_and_ground_state": ["The learned potential PET-MAD, first guess at the structure, which DFT may not use (12 atoms): 8 s on 4 vCPUs (AMD EPYC).", "Our DFT code, r²SCAN+rVV10 single point, 2 runs (12 atoms): 10 s (12 k-points) and 39 s (24 k-points, spin-polarised) on 4 vCPUs (Intel Xeon).", "Our DFT code, r²SCAN+rVV10 relaxation, 2 runs (12 atoms): 18 s (24 k-points, 6 steps) and 20 s (96 k-points, 2 steps) on 16 vCPUs (Intel Xeon).", "Our DFT code, r²SCAN+rVV10 single point with band energies, 2 runs (12 atoms, 24 k-points): 8 s (bands at 23 k-points) and 11 s (bands at 49 k-points) on 16 vCPUs (Intel Xeon).", "Our DFT code, r²SCAN+rVV10 single point with band energies (12 atoms, 24 k-points, bands at 10 k-points): 19 s on 4 vCPUs (Intel Xeon).", "Our DFT code, r²SCAN+rVV10+SOC single point with band energies, 2 runs (12 atoms, 12 k-points): 18 s (bands at 10 k-points) and 19 s (with a search for the band edges over many further k-points) on 16 vCPUs (Intel Xeon).", "Together these used 30 vCPU-minutes."]}}